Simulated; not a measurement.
{"formula": "MgCr2O4", "space_group": "Fd-3m", "property": "a structure, formation energy and energy above competing phases from up to four learned potentials", "method": {"name": "a look by learned potentials, starting from the crystal as relaxed in r²SCAN+U (U = 1 eV on Cr)", "program": "UPET 0.3.1; MACE 0.3.16; ASE 3.30", "run_in": "the learned potential PET-OMATPES", "as_run": ["Learned potentials relaxed the crystal again, with its symmetry kept, so the structure and all values here come from their relaxations and not from DFT's. They give no moments and no gap. This is PET-OMATPES's structure."], "in_general": "Up to four learned potentials, and not DFT, relax the crystal, its elements and its likeliest competing phases: PET-MAD 1.6 and PET-OMATPES, which learned r²SCAN, and PET-OMat and MACE-MPA-0, which learned PBE. The first that suits it gives the values. None has dispersion or tells magnetic orders apart. For nine in ten dense, nonmagnetic crystals, volume was within 1% of r²SCAN's, and energy above competing phases within 25 meV per atom. ASE relaxes each structure, and our own scripts compare their energies. A gas is taken as a solid, with a fixed correction to r²SCAN's gas in the potentials that learned that functional."}, "notes": ["potential | learned from | space group | volume (Å³ per atom) | formation energy (eV per atom) | height above the lowest mixture (meV per atom)", "PET-OMATPES learned plain r²SCAN, with no Hubbard U and no fitted references, so its energies aren't on the scale of a ground state in r²SCAN+U.", "Fixed settings of the potentials' relaxations of a crystal and its competing phases, unless a run says otherwise: BFGS moves the atoms and the cell together, in steps of up to 0.15 Å, until the forces are under 0.003 eV/Å or ten energies in a row lie within 0.04 meV per atom. It stops after 300 steps, or fewer in a cell of over 20 atoms, and has then settled only if its energy moved by under 2 meV per atom in the last fifth of those steps."], "values": {"volume_in_a_learned_potential_at_its_own_relaxed_structure_in_Å³_per_atom": 10.41, "formation_energy_in_a_learned_potential_at_its_own_relaxed_structures_in_eV_per_atom": -2.673, "energy_above_competing_phases_in_a_learned_potential_at_its_own_relaxed_structures_in_meV_per_atom": -53}, "structure": {"origin_choice": 2, "cell": {"a": 8.346}, "sites": [["Mg", "8a", 0.125, 0.125, 0.125], ["Cr", "16d", 0.5, 0.5, 0.5], ["O", "32e", 0.261, 0.261, 0.261]], "relaxed_in": "r²SCAN+U (U = 1 eV on Cr)", "starting_structure": "a measured one from the Crystallography Open Database"}, "notes_on_the_results": {"notes": ["Learned potentials relaxed the crystal again, with its symmetry kept, so the structure and all values here come from their relaxations and not from DFT's. They give no moments and no gap. This is PET-OMATPES's structure.", "Relaxed MgCr₂O₄: space group Fd-3m, 14 atoms in the primitive cell, 10.41 Å³ per atom, 4.38 g/cm³", "{\"group\": \"Fd-3m\", \"origin\": 2, \"cell\": {\"a\": 8.354}, \"sites\": [[\"Mg\", \"8a\", 0.125, 0.125, 0.125], [\"Cr\", \"16d\", 0.5, 0.5, 0.5], [\"O\", \"32e\", 0.2614, 0.2614, 0.2614]]}", "Neighbours: Mg has 4 O at 1.97 Å [MgO₄ tetrahedron]. Cr has 6 O at 2.00 Å [CrO₆ octahedron, angles 84 to 96°]. O has 1 Mg at 1.97 Å and 3 Cr at 2.00 Å. The shortest Cr–Cr distance is 2.95 Å, Mg–Cr 3.46 Å and Mg–Mg 3.62 Å.", "PET-OMATPES | r²SCAN | Fd-3m | 10.41 | −2.673 | −53", "PET-OMat | PBE | Fd-3m | 10.91 | not given | not given", "MACE-MPA-0 | PBE | Fd-3m | 10.85 | not given | not given", "Each potential's energies are on its own scale. It relaxed the elements too, and the listed phases that were likeliest to compete: 2 compounds of other formulas. In PET-OMATPES the energy above these competing phases is −53 meV per atom, which is the height above the mixture.", "PET-MAD is left out, since it learned from calculations without spin. PET-OMat and MACE-MPA-0 learned the oxides and fluorides of Cr with a Hubbard U and the metal without, so those energies can't be compared. Given the above, the following numbers count as no result, and can be far off. PET-MAD gave a volume of 9.77 Å³ per atom, a formation energy of −2.080 eV per atom and a height of 156 meV per atom above the lowest mixture. PET-OMat gave a formation energy of −1.651 eV per atom and a height of −78 meV per atom above the lowest mixture. MACE-MPA-0 gave a formation energy of −1.583 eV per atom and a height of −80 meV per atom above the lowest mixture.", "In each potential, the lowest mixture is 71% Cr₂O₃ (from the Materials Project, space group R-3c) and 29% MgO (from the Materials Project, space group Fm-3m), by atoms.", "Relaxing the crystal took 4 steps in PET-OMATPES (from PET-OMat's result), 4 steps in PET-OMat and 6 steps in MACE-MPA-0."]}, "run_times": {"this_calculation": ["The learned potentials MACE-MPA-0, PET-MAD, PET-OMat and PET-OMATPES, relaxation in each, 8 runs: from 17 s (14 atoms) to 48 s (8 atoms) on 4 vCPUs, summing to 3.4 min."]}}